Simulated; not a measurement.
{"material": "rutile TiO₂ with 2 Sc for Ti and 1 O vacancy in 8 formula units, in the lowest arrangement found, as a (101) film clamped to the lattice of RuO₂", "wanted": "its permittivity, soft modes and gap, as a capacitor's dielectric", "series": ["rutile TiO₂ with 2 M for Ti and 1 O vacancy in 8 formula units, in the lowest arrangement found, as a (101) film clamped to the lattice of RuO₂: M changes", "rutile TiO₂ with 2 Sc for Ti and 1 O vacancy in 8 formula units, in the lowest arrangement found, as a (hkl) film clamped to the lattice of RuO₂: the film's plane changes", "rutile TiO₂ with 2 Sc for Ti and 1 O vacancy in 8 formula units, in the lowest arrangement found, as a (101) film clamped to the lattice of an electrode: the electrode changes"], "method": "Plane-wave PAW DFT in VASP 6.6.1 (a patched build, r10), at 0 K and without spin, in a neutral periodic cell, Ti₆Sc₂O₁₅. It has a cutoff of 600 eV, mostly the GW potentials, a correction for Pulay stress, and 16 k-points, moved a quarter of a step off Γ. The learned potential PET-MAD relaxed all 16 distinct arrangements of the added and missing atoms, and the film keeps the stress-free cell's. It then searched for distortions from 33 shaken starts, and PBEsol relaxed its lowest minimum. The arrangements had two searches, of which the second and longer favoured symmetric ones, and replaced the first only if PBEsol put it 3 meV per formula unit lower. As the cell repeats, its added Sc atoms form endless sheets of sites under 4.7 Å apart. Each functional relaxed the atoms and the lattice itself, and went on downhill wherever a vibration at Γ was unstable, alone or with a strain, whose stiffness was taken from the learned potential. So only distortions with this cell's period were tried. The film is a bulk cell with no surfaces, which can stretch and shear out of its plane. Its strain is counted from the stress-free cell's lattice in the same functional, with the shear that its dopants' order gives it, and is positive in tension. The electrode gives only its lattice, which is relaxed in that functional without spin. The misfit is between the two crystals' lattices, each averaged to its ideal phase's symmetry. Force constants are by central differences: along all 66 directions in PBEsol, and along the soft and polar ones (11 in r²SCAN+rVV10 and 17 in the LDA) in the others, with PBEsol's between the rest. Optical permittivities and Born charges are by perturbation theory, which VASP doesn't have for meta-GGAs. So each permittivity that is labelled r²SCAN+rVV10 has that functional's structure and forces, but PBEsol's optical part and Born charges on that structure. For fields of 1 MV/cm, the atoms are relaxed at fixed strain under the field's forces on their zero-field Born charges, with the symmetry that the field leaves. Gaps are on a finer mesh through Γ. A hybrid's is for the r²SCAN+rVV10 structure, as PBEsol's gap there plus the hybrid's change from it on a coarse mesh. The dielectric-dependent hybrid is PBE0 with its share of exact exchange set to 1 over PBEsol's mean optical permittivity there.", "definitions": "Permittivities are relative and at fixed strain, for one domain with classical ions at 0 K, and have no part from moving walls, hopping defects or carriers. a, b and c are the conventional axes of the ideal rutile structure, as this cell deforms them. Where it shears them, values along a, b and c are along the three perpendicular directions that lie nearest to them. A mean is a third of the trace. A numerical range is for every force constant being 0.1 eV/Å² stiffer or softer, and a permittivity is given as over a value where a direction that carries a dipole is too flat to resolve. The permittivity between two fields is the change in electric displacement over the change in field, each applied to the relaxed cell. An axis's soft mode is the lowest transverse vibration that gives at least a tenth of the ions' permittivity along it, or else the one that gives most. Where several give about a tenth, a slight change in the forces can change which that is. Even with no strain, a film's plane can split equal vibrations, and so their share. A negative frequency is an imaginary one. A polar distortion is one that allows a polarisation which the ions on their ideal sites wouldn't, and may be only a dopant's off-centring. Shifts are from the nearest ideal sites, less the anions' mean shift. Their polarisation has no part from the electrons, and includes that of the atoms that move around a dopant or vacancy, which isn't ferroelectricity. Space groups hold within 0.012 Å, and coordinations are Hoppe's effective ones. A cell's framework is the bonds of the cations on Ti's sites, up to 1.3 times each one's mean length. The cell counts as its phase while it keeps most of the ideal framework's bonds, gains few others, and keeps roughly its shape, so it may be tilted, distorted, or rebuilt around a dopant.", "known_errors": ["Against measurements, where the first method is judged by marks that were set beforehand. In these checks alone, a cell with any polar distortion counts as having a 1/ε of 0, since none of the measured crystals is ferroelectric.", "1/ε of rutile, anatase, SnO₂ and GeO₂ at room temperature, in r²SCAN+rVV10, PBEsol and the LDA: 7 values are off by a mean 27%, 31% and 21%, or with signs −23%, −31% and −19% (mark 20%). That misses.", "1/ε of rutile, titanates and BaZrO₃ under 50 K, in r²SCAN+rVV10, PBEsol and the LDA: 6 values are off by a mean 32%, 49% and 31%, or with signs −27%, −49% and −2.7% (mark 20%). That misses.", "1/ε between undoped oxides or their axes, in r²SCAN+rVV10, PBEsol and the LDA: 20 changes are off by 23%, 24% and 26% of their mean size (mark 50%); the sign is right in 20, 20 and 20 of 20 (mark 80%). That passes. Scored again afterwards, with each polar cell's own permittivity: 20 changes are off by 24%, 26% and 26% of their mean size; the sign is right in 20, 19 and 20 of 20.", "1/ε with doping or alloying, in rutile, perovskites and MgO, where Al in rutile has only a sign, in r²SCAN+rVV10, PBEsol and the LDA: 7 changes are off by 132%, 122% and 136% of their mean size (mark 50%); the sign is right in 8, 5 and 7 of 10 (mark 80%). That misses. Scored again afterwards, with each polar cell's own permittivity: 7 changes are off by 62%, 72% and 63% of their mean size; the sign is right in 8, 6 and 7 of 10.", "Anatase's soft mode under strain, with no measurement on strained rutile, in r²SCAN+rVV10, PBEsol and the LDA: 3 changes are off by 113%, 121% and 62% of their mean size (mark 50%); the sign is right in 3, 3 and 3 of 3 (mark 100%). That misses.", "SrTiO₃'s permittivity between ±1 MV/cm at room temperature, from a fit that is probably extrapolated, and which of two directions in rutile a field lowers more, in r²SCAN+rVV10, PBEsol and the LDA: 1 value is off by 39%, 54% and 17%, or with signs 39%, 54% and 17% (mark 30%); the sign is right in 1, 1 and 1 of 1 (mark 100%). That misses.", "Undoped oxides' soft modes at room temperature, in r²SCAN+rVV10, PBEsol and the LDA: 11 values are off by a mean 17%, 27% and 15%, or with signs −14%, −27% and −9% (mark 15%). That misses.", "Lattice constants from rutile to RuO₂, IrO₂ and SnO₂, in r²SCAN+rVV10, PBEsol and the LDA: 6 changes are off by 10%, 17% and 16% of their mean size (mark 20%); the sign is right in 6, 6 and 6 of 6 (mark 100%). That passes.", "Undoped oxides' lattice constants at room temperature, in r²SCAN+rVV10, PBEsol and the LDA: 12 values are off by a mean 0.2%, 0.3% and 1.2%, or with signs −0.2%, −0.3% and −1.2% (mark 0.5%). That passes.", "Undoped oxides' optical permittivity, which for the first method is PBEsol's on its structure, in r²SCAN+rVV10, PBEsol and the LDA: 7 values are off by a mean 15%, 16% and 15%, or with signs 15%, 16% and 15% (mark 10%). That misses.", "Undoped oxides' gaps, mostly optical ones, in HSE06, the dielectric-dependent hybrid, r²SCAN+rVV10, PBEsol and the LDA: 18 values are off by a mean 8%, 6%, 29%, 42% and 40%, or with signs −2.6%, 3.0%, −29%, −42% and −40% (mark 10%); 11 changes are off by 38%, 20%, 38%, 48% and 43% of their mean size (mark 50%); the sign is right in 10, 11, 10, 9 and 10 of 11 (mark 80%). That passes.", "Undoped rutile TiO₂ is much too soft here. Its permittivity in r²SCAN+rVV10 is about 270 along a and 440 along c, against a measured 90 and 167 at room temperature, and 115 and 251 at 4 K (Samara and Peercy). So it probably turns polar too readily with strain or dopants. In PBEsol even the stress-free crystal distorts, by its vibration at (½, ½, ¼), which the real one doesn't.", "A ferroelectric cell's permittivity is that of one frozen domain. So a dopant or strain that makes it more polar can lower it here, and yet raise it at room temperature, by bringing the Curie point nearer. No such permittivity has a check against measurements.", "A finer k-mesh moved a soft mode's force constant by up to 0.1 eV/Å² in rutile, anatase and SrTiO₃, which is about 3% of a permittivity of 100, and 30% of one of 1,000. Equivalent axes can differ by as much. Four cases were repeated whole on finer meshes, which moved their gaps by under 1%.", "In the first 63 repeats in Quantum ESPRESSO, with other potentials, PBEsol's 1/ε differed by a median 3%. Soft crystals differed more: KTaO₃'s permittivity was about 330 here and 2,500 there, and BaO's 109 and 75.", "A doped cell is one arrangement, and not an average over them. So the arrangement, and the cell's shape, can decide the sign of a change, and of a trend with the share.", "The learned potential slightly favours polar forms. Of the first 135 cells that were searched again from another seed, two ended lower, by 1 and 4 meV per formula unit. "], "doubts": ["Some of these results are doubtful; see the notes after them."], "static_permittivity_normal_to_the_film": {"r²SCAN+rVV10": 42.5, "PBEsol": 45.1, "LDA": 42.3}, "static_permittivity_along_a_b_c": {"r²SCAN+rVV10": [36.3, 34.0, 39.9], "PBEsol": [37.3, 34.8, 42.4], "LDA": [37.2, 34.7, 39.3]}, "mean_static_permittivity": {"r²SCAN+rVV10": 36.8, "PBEsol": 38.2, "LDA": 37.1}, "principal_static_permittivities": {"r²SCAN+rVV10": [22.6, 38.4, 49.2], "PBEsol": [22.3, 40.4, 51.8], "LDA": [24.7, 38.1, 48.5]}, "optical_permittivity_along_a_b_c": {"PBEsol on the r²SCAN+rVV10 structure": [5.99, 5.8, 6.48], "PBEsol": [5.96, 5.76, 6.46], "LDA": [6.06, 5.86, 6.56]}, "normal to the film": {"static_permittivity's_numerical_range": {"r²SCAN+rVV10": [41.9, 43.1], "PBEsol": [44.4, 45.8], "LDA": [41.7, 42.9]}, "permittivity_between_fields_of_±1_MV_per_cm": {"r²SCAN+rVV10": 42.5, "PBEsol": 44.9, "LDA": 42.2}, "polarisation_gained_in_each_field_uC_per_cm2": {"r²SCAN+rVV10": [3.62, 3.73], "PBEsol": [3.81, 3.96], "LDA": [3.6, 3.71]}, "energy_stored_in_each_field_J_per_cm3": {"r²SCAN+rVV10": [1.79, 1.87], "PBEsol": [1.88, 1.98], "LDA": [1.79, 1.86]}}, "soft_mode_along_a_b_c_per_cm": {"r²SCAN+rVV10": [222, 222, 268], "PBEsol": [215, 215, 267], "LDA": [222, 222, 282]}, "its_share_of_the_ions'_permittivity": {"r²SCAN+rVV10": [0.16, 0.16, 0.11], "PBEsol": [0.12, 0.12, 0.12], "LDA": [0.16, 0.19, 0.2]}, "the_cell's_lowest_and_highest_optical_vibration_per_cm": {"PBEsol": [81, 846]}, "gap_eV": {"r²SCAN+rVV10": 2.7, "PBEsol": 2.33, "LDA": 2.28, "HSE06": 3.96, "dielectric-dependent hybrid": 3.88}, "dielectric-dependent_hybrid's_share_of_exact_exchange": 0.164, "space_group": {"r²SCAN+rVV10": "P1, whose arrangement is itself polar", "PBEsol": "P1, whose arrangement is itself polar", "LDA": "P1, whose arrangement is itself polar"}, "a_b_c_A": {"r²SCAN+rVV10": [4.617, 4.469, 3.08], "PBEsol": [4.622, 4.469, 3.071], "LDA": [4.582, 4.433, 3.047]}, "angles_deg": {"r²SCAN+rVV10": [90.1, 87.6, 86.7], "PBEsol": [90.2, 87.5, 86.5], "LDA": [90.1, 87.6, 86.8]}, "volume_per_formula_unit_A3": {"r²SCAN+rVV10": 31.69, "PBEsol": 31.63, "LDA": 30.87}, "mean_polar_shift_of_Ti_along_a_b_c_A": {"r²SCAN+rVV10": [0.048, 0.047, 0.001], "PBEsol": [0.052, 0.05, 0.002], "LDA": [0.044, 0.042, 0.0]}, "polarisation_of_the_ions'_shifts_by_formal_charges_uC_per_cm2": {"r²SCAN+rVV10": 7.1, "PBEsol": 7.7, "LDA": 6.1}, "as_a_film": {"normal_along_a_b_c": [0.55, -0.01, 0.84], "electrode's_a_c_A": {"r²SCAN+rVV10": [4.466, 3.106], "PBEsol": [4.466, 3.094], "LDA": [4.43, 3.077]}, "strain_of_a_c_that_sets_the_plane_percent": {"r²SCAN+rVV10": [-3.69, 1.68], "PBEsol": [-3.88, 1.66], "LDA": [-3.6, 1.79]}, "mean_stress_in_the_plane_GPa": {"r²SCAN+rVV10": -9.1, "PBEsol": -9.0, "LDA": -8.8}, "energy_over_the_stress-free_cell_meV_per_formula_unit": {"r²SCAN+rVV10": 50.3, "PBEsol": 52.9, "LDA": 45.9}}, "what_explains_them_in_r²SCAN+rVV10": {"by_element": {"Ti": {"mean_bond_A": 1.901, "shortest_bond_A": 1.758, "coordination": 5.2, "largest_shift_A": 0.39, "mean_PBEsol_born_charge_along_a_b_c_e": [5.59, 5.37, 6.17]}, "Sc": {"mean_bond_A": 2.08, "shortest_bond_A": 2.041, "coordination": 6.0, "largest_shift_A": 0.09, "mean_PBEsol_born_charge_along_a_b_c_e": [4.36, 4.19, 4.9]}, "O": {"largest_shift_A": 0.21, "mean_PBEsol_born_charge_along_a_b_c_e": [-2.82, -2.71, -3.12]}}, "framework's_bonds": {"ideal": 45, "lost": 0, "new": 0}, "cations_on_the_sites_beside_each_anion_vacancy": ["Ti Ti Ti"], "valence_edge": {"over_the_mean_potential_at_the_oxygen_cores_eV": 122.6, "elements'_shares": {"O": 0.98}}, "conduction_edge": {"over_the_mean_potential_at_the_oxygen_cores_eV": 125.29, "elements'_shares": {"Ti": 0.9, "O": 0.08}}}, "changes": {"from": "rutile TiO₂ with 2 Sc for Ti and 1 O vacancy in 8 formula units, in the lowest arrangement found, stress-free", "1000 over the mean static permittivity": {"r²SCAN+rVV10": 0.9, "PBEsol": 1.2, "LDA": 0.4, "methods_agree_on_the_sign": "too close to tell"}, "the gap, in eV": {"r²SCAN+rVV10": 0.01, "PBEsol": 0.01, "LDA": 0.02, "HSE06": 0.03, "dielectric-dependent hybrid": 0.0, "methods_agree_on_the_sign": "too close to tell"}}, "r²SCAN+rVV10_structure": {"cell_A": [[4.753, 4.593, -0.032], [4.478, -4.34, -0.032], [-4.913, -0.105, -6.121]], "fractional_positions": {"Ti": "0.3685 0.8960 0.7929; 0.0793 0.6029 0.2077; 0.8786 0.3691 0.7336; 0.2757 0.2478 0.5009; 0.6434 0.1324 0.2657; 0.8063 0.7524 0.4995", "Sc": "0.9842 0.0007 0.9979; 0.4868 0.4962 0.0000", "O": "0.3818 0.1523 0.7284; 0.3694 0.5730 0.7371; 0.0776 0.7538 0.4986; 0.1409 0.3434 0.2717; 0.1423 0.9250 0.2652; 0.1735 0.4899 0.9913; 0.8497 0.0613 0.7277; 0.8560 0.6678 0.7240; 0.5546 0.2533 0.4980; 0.9498 0.2469 0.5036; 0.6239 0.4409 0.2728; 0.3054 0.0112 0.0094; 0.6851 0.0046 0.0158; 0.6274 0.8324 0.2716; 0.7949 0.4968 0.9865"}}, "notes_on_the_results": {"doubts": ["Since the film keeps the shear of its dopants' order, lengths in its plane differ by up to 2.6% in r²SCAN+rVV10 from those of an unsheared film on that electrode, whose permittivity could differ by tens of percent."]}, "run_times": ["a search with the learned potential PET-MAD, 3 runs (12 to 23 atoms): 31 to 118 s each on 16 vCPUs (AMD EPYC, Intel Xeon).", "a search with the learned potential PET-MAD (23 atoms): 119 s on 32 vCPUs (AMD EPYC).", "PBEsol relaxation in VASP, 5 runs (12 to 23 atoms): 179 to 350 s each on 16 vCPUs (AMD EPYC).", "PBEsol forces on displaced atoms in VASP, 14 runs (23 atoms): 641 to 1,485 s each on 16 vCPUs (AMD EPYC, Intel Xeon).", "r²SCAN+rVV10 relaxation in VASP, 3 runs (12 to 23 atoms): 694 to 988 s each on 16 vCPUs (AMD EPYC, Intel Xeon).", "PBEsol permittivity and Born charges by perturbation theory in VASP, 3 runs (23 atoms): 1,029 to 1,629 s each on 16 vCPUs (AMD EPYC).", "r²SCAN+rVV10 forces on displaced atoms in VASP, 10 runs (23 atoms): 752 to 1,004 s each on 16 vCPUs (AMD EPYC, Intel Xeon).", "r²SCAN+rVV10 relaxation under constant forces in VASP, 2 runs (23 atoms): 1,037 to 1,104 s each on 16 vCPUs (AMD EPYC, Intel Xeon).", "r²SCAN+rVV10 levels on a fine mesh in VASP (23 atoms): 426 s on 16 vCPUs (AMD EPYC).", "PBEsol relaxation under constant forces in VASP, 2 runs (23 atoms): 255 to 352 s each on 16 vCPUs (AMD EPYC).", "PBEsol levels on a fine mesh in VASP, 3 runs (23 atoms): 201 to 257 s each on 16 vCPUs (AMD EPYC, Intel Xeon).", "LDA relaxation in VASP, 3 runs (12 to 23 atoms): 259 to 507 s each on 16 vCPUs (AMD EPYC, Intel Xeon).", "LDA forces on displaced atoms in VASP, 8 runs (23 atoms): 161 to 998 s each on 16 vCPUs (AMD EPYC, Intel Xeon).", "LDA permittivity and Born charges by perturbation theory in VASP (23 atoms): 1,059 s on 16 vCPUs (AMD EPYC).", "LDA relaxation under constant forces in VASP, 2 runs (23 atoms): 154 to 353 s each on 16 vCPUs (AMD EPYC, Intel Xeon).", "LDA levels on a fine mesh in VASP (23 atoms): 195 s on 16 vCPUs (Intel Xeon).", "HSE06 single point in VASP, 2 runs (23 atoms): 594 to 657 s each on 32 vCPUs (AMD EPYC).", "dielectric-dependent hybrid single point in VASP (23 atoms): 578 s on 32 vCPUs (AMD EPYC)."]}